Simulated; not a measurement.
{"formula": "SrLaAsO", "space_group": "Pmc2_1", "property": "spin–orbit splittings at the band edges", "method": {"name": "r²SCAN with spin–orbit coupling", "program": "dft", "known_error": "In our tests on 11 semiconductors with no atom heavier than tellurium, r²SCAN's split-off energies were typically 5% under the measured ones (in Carrier and Wei, arXiv:cond-mat/0403409), while its gaps are usually too narrow, and its spin splittings have had only one test against measurement (Sakano et al., arXiv:1205.3005)."}, "notes": ["The bands, and so the gap, were made self-consistent with spin–orbit coupling, with no atom moved."], "caution": "The crystal's structure or ground state is in some doubt; see the notes after the results.", "values": {"r²SCAN_gap_without_the_coupling_eV": 0.69, "r²SCAN_gap_with_the_coupling_eV": 0.68, "valence_top_at": "Γ", "conduction_bottom_at": "Γ", "valence_spin_splitting_meV": 0, "valence_spin_splitting_coefficient_α_eV_Å": 0.2, "conduction_spin_splitting_meV": 0, "conduction_spin_splitting_coefficient_α_eV_Å": 0.18}, "structure": {"cell": {"a": 4.456, "b": 6.884, "c": 7.125}, "sites": [["Sr", "2a", 0, 0.1391, 0], ["La", "2b", 0.5, 0.4648, 0.3168], ["As", "2a", 0, 0.3039, 0.5759], ["O", "2b", 0.5, 0.2786, 0.0458]], "relaxed_in": "r²SCAN+rVV10", "starting_structure": "a calculated one from the Open Quantum Materials Database"}, "ground_state": {"method": "r²SCAN+rVV10", "program": "dft", "energy_above_hull_meV_per_atom": 134, "magnetic_order": "none"}, "notes_on_the_results": {"notes": ["Without the coupling, neither edge is a threefold level that lies clear of the other bands, so no split-off energy is given.", "Spins at the valence edge: the band's two branches lie within 1 meV of each other. Near Γ they part by 2αk, with a linear coefficient α of 0.20 eV Å along [1 0 0] and next to nothing across it. The spins keep mostly to one axis, along [0 1 0]. Their component along it makes up 99% of their squared length, with each direction of k weighted by its splitting squared. Rashba's pattern makes up 41% of the spins' squared length, with the same weights.", "Spins at the conduction edge: the band's two branches lie within 1 meV of each other. Near Γ they part by 2αk, with a linear coefficient α of 0.18 eV Å along [1 0 0] and next to nothing across it. The spins keep mostly to one axis, along [0 1 0]. Their component along it makes up 99% of their squared length, with each direction of k weighted by its splitting squared. Rashba's pattern makes up 39% of the spins' squared length, with the same weights.", "The remaining notes are on the crystal's structure and ground state.", "At its size, the gap in r²SCAN+rVV10 is typically 20 to 40% too narrow, by our tests, and can be under half the real one."]}, "run_times": {"this_property": ["r²SCAN single point, 2 runs (8 atoms): 9 s (48 k-points) and 19 s (200 k-points) on 4 vCPUs (AMD EPYC).", "r²SCAN single point with band energies (8 atoms, 120 k-points, bands at 125 k-points): 7 s on 16 vCPUs (AMD EPYC).", "r²SCAN single point with band energies (8 atoms, 120 k-points, bands at 4 k-points): 17 s on 4 vCPUs (AMD EPYC).", "r²SCAN+SOC single point with band energies (8 atoms, 72 k-points, with a search for the band edges over many further k-points): 31 s on 16 vCPUs (AMD EPYC).", "Together these used 13 vCPU-minutes."]}}